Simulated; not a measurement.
{"formula": "LaPd4S2", "space_group": "P4_2/mnm", "property": "orbital make-up of the electronic states", "method": {"name": "r²SCAN, with Löwdin's projections of the states", "program": "our DFT code", "known_error": "In our tests on 61 crystals, our DFT code and VASP agreed within 0.05 eV on a centre and 1 point on a share nine times in ten, but another choice of orbitals often changes a share by 10 to 60% of itself, and typically moves a centre by 0.1 eV, or by 0.3 for an early metal's d and 0.7 for a metal's p."}, "notes": ["Our DFT code projects the states on free atoms' orbitals, made orthogonal by Löwdin's method, and our own script averages over energy, so counts and shares are approximate.", "A shell's centre is the mean energy of the middle 80% of its filled states, over all its element's atoms, and its marks are the means around their 10% and 90% points. Its count includes its share of the bonds, so a formally empty shell has one too.", "Energies are from the Fermi level, and states are counted down to −12 eV, or −17 for La 5d and S 3p. A shell may have gaps between its marks, so its centre is a mean and needn't be a level. Weight in a distant band can pull a mark far out, and the centre too.", "Densities of states are of both spins, and are converged to about 5%, except beside narrow peaks and in dips. Those at the Fermi level are averaged over about 0.1 eV, so beside a steep edge they take in its tail.", "The rest of the states lies in shells that aren't named, such as most elements' outer s, or in no orbital, as between the atoms. Most metals' empty p shells aren't projected on, so their neighbours' counts and shares take in part of that weight.", "The d shell of La is wide enough to take in part of the neighbours' states, so its weight in the filled states and at the Fermi level can be too high.", "The f shell of La is empty in the free atom, so its count is mixed in from other states, and its weight in the filled states and at the Fermi level depends much on the projection."], "values": {"filled_shells": {"La 5d": {"electrons_per_atom": 2.0, "centre_eV": -3.63, "lower_mark_eV": null, "upper_mark_eV": -0.8}, "La 4f": {"electrons_per_atom": 0.2, "centre_eV": -2.07, "lower_mark_eV": -5.4, "upper_mark_eV": -0.4}, "Pd 4d": {"electrons_per_atom": 9.3, "centre_eV": -2.82, "lower_mark_eV": -5.2, "upper_mark_eV": -1.1}, "S 3p": {"electrons_per_atom": 4.4, "centre_eV": -5.13, "lower_mark_eV": -6.8, "upper_mark_eV": -1.1}}, "states_at_the_fermi_level_per_eV_per_atom": 0.46, "mean_states_per_eV_per_atom_in_ranges_from_the_fermi_level": {"−1.5 to 0 eV": 0.84, "−0.3 to 0 eV": 0.58, "0 to 0.3 eV": 0.33, "0 to 1.5 eV": 0.33}, "shares_at_the_fermi_level_percent": {"Pd 4d": 65, "S 3p": 20, "La 5d": 7, "La 4f": 2, "the rest": 7}, "states_at_the_fermi_level_per_eV_per_atom_of_its_element": {"La 5d": 0.22, "La 4f": 0.051, "Pd 4d": 0.52, "S 3p": 0.32}}, "structure": {"cell": {"a": 7.782, "c": 3.948}, "sites": [["La", "2a", 0, 0, 0], ["Pd", "8i", 0.1475, 0.607, 0], ["S", "4f", 0.2861, 0.2861, 0]], "relaxed_in": "r²SCAN", "starting_structure": "a calculated one from the Alexandria database"}, "ground_state": {"method": "r²SCAN", "program": "our DFT code", "energy_above_hull_meV_per_atom": 130, "magnetic_order": "none"}, "notes_on_the_results": {"notes": ["Part of La 5d lies far down, among the s bands, which pull its lower mark down to −9.7 eV, so that isn't given as a value.", "Within 1.5 eV of the Fermi level the density of states, per eV and atom and averaged over about 0.1 eV, is highest (1.84) at −1.45 eV. Within 1.5 eV of the Fermi level it is lowest (0.23) at +0.35 eV."]}, "run_times": {"this_property": ["Our DFT code, r²SCAN single point with density of states (14 atoms, 225 k-points, 1,377-point k-mesh for the density of states): 33 s on 16 vCPUs (Intel Xeon)."]}}